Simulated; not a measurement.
{"series": "the step X–H + H′₂ → X–H′ + HH′ (X is the site's own atom), at the dangling bonds in a stack of SiO₂ on strained Si₀.₇₅Ge₀.₂₅(001)", "what_changes": "the site", "about": "These values are gathered from the members' own records, and the series may have further members that aren't given here. A pair of members is compared in the methods that have both. The methods disagree on it if two put it in opposite orders, each by more than any stated margin, and it's otherwise too close to tell if one is within that margin. Signs are counted likewise. A percentage is null where the mean size is within the margin. Agreement between methods doesn't show that they're right.", "quantities": [{"quantity": "the barrier from the start, in eV", "methods_and_checks": ["Plane-wave PAW DFT, with waves that fade out about a cutoff of 510 eV and end at 561, the one k-point (¼, ¼, ¼) and 0.01 eV of Gaussian smearing. A learned potential proposed each route, and r²SCAN and HSE06 each relaxed its ends and its elastic band, unless a member's note says otherwise. The other hybrids are single points on HSE06's path, and the other functionals on r²SCAN's. Each member has its own lowest route, so the partner atoms can differ, as well as what the series changes. A route has a start and an end. Each is this route's own local minimum, with the reactants or the products side by side, and their lowest form can lie well under it. Against 10 measured activation energies of H₂'s reaction with dangling bonds and of the H's loss, with zero-point terms, HSE06 was 0.35 eV off on average (16% of their size). That missed our marks, but beat predicting no change between like cases. The others' mean misses were: HISS 0.36 eV (17%), r²SCAN 0.39 eV (18%). At the Si and Ge of a channel, its barriers counted from H₂ in the gas were on average 0.33 eV too low (21%), and its energies to free an H atom 0.48 eV too high (18%). Some of the measured barriers count from H₂ dissolved in the oxide, which could move that first error by 0.1 eV (6%) either way. Those are all in Si, SiGe, SiC or SiO₂, and no other material's, passivant's or step's energy was checked. On SiO₂ on strained Si₀.₇₅Ge₀.₂₅(001): The disorder of so small a cell leaves a built-in field of about 0.5 V/nm in the film, in HSE06, which shifts its levels with depth. The alloy's order has two planes of pure Si and two of half Ge in turn, which a trend with depth will follow. The three planes beside interface 2 have no Ge."], "members": [{"member": "a dangling bond on O, backed by one Si, at H115, 5.3 Å into the amorphous SiO₂ from interface 1, strained Si₀.₇₅Ge₀.₂₅(001) under SiO₂", "note": "In r²SCAN another route's start, with the reactants placed otherwise, lies 0.13 eV under this one's, so the barrier from there is that much higher. In r²SCAN another route's end, with the products placed otherwise, lies 0.09 eV under this one's, so the barrier from there is that much higher.", "HSE06": 2.8, "HISS": 3.02, "r²SCAN": 2.74, "r²SCAN+rVV10": 2.73, "RPBE": 2.6}, {"member": "a dangling bond on Si, backed by three O, at H113, 3.6 Å into the amorphous SiO₂ from interface 2, strained Si₀.₇₅Ge₀.₂₅(001) under SiO₂", "HSE06": 2.34, "HISS": 2.52, "r²SCAN": 2.34, "r²SCAN+rVV10": 2.35, "RPBE": 2.19}, {"member": "a dangling bond on Si, backed by three Si, at H110, 0.8 Å into the Si₀.₇₅Ge₀.₂₅ from interface 2, strained Si₀.₇₅Ge₀.₂₅(001) under SiO₂", "HSE06": 2.46, "HISS": 2.65, "r²SCAN": 2.45, "r²SCAN+rVV10": 2.45, "RPBE": 2.36}, {"member": "a dangling bond on Si, backed by two Si and one Ge (a centre of the Pb family), at H106, 0.9 Å into the Si₀.₇₅Ge₀.₂₅ from interface 1, strained Si₀.₇₅Ge₀.₂₅(001) under SiO₂", "HSE06": 2.52, "HISS": 2.71, "r²SCAN": 2.5, "r²SCAN+rVV10": 2.49, "RPBE": 2.41}, {"member": "a dangling bond on Si, backed by two Si and one Ge (a model of the Pb1 centre), at H109, 1.0 Å into the Si₀.₇₅Ge₀.₂₅ from interface 1, strained Si₀.₇₅Ge₀.₂₅(001) under SiO₂", "HSE06": 2.59, "HISS": 2.81, "r²SCAN": 2.53, "r²SCAN+rVV10": 2.52, "RPBE": 2.43}, {"member": "a dangling bond on Si, backed by two Si and one O, at H111, 0.7 Å into the Si₀.₇₅Ge₀.₂₅ from interface 2, strained Si₀.₇₅Ge₀.₂₅(001) under SiO₂", "note": "In r²SCAN another route's end, with the products placed otherwise, lies 0.21 eV under this one's, so the barrier from there is that much higher.", "HSE06": 1.45, "HISS": 1.66, "r²SCAN": 1.48, "r²SCAN+rVV10": 1.47, "RPBE": 1.34}], "agreement": {"margin": 0.05, "all methods": {"on_each_member's_sign": {"agree": 6, "disagree": 0}, "on_each_pair's_order": {"agree": 13, "disagree": 0, "too_close_to_tell": 2}}, "HISS against HSE06": {"on_each_member's_sign": {"agree": 6, "disagree": 0}, "on_each_pair's_order": {"agree": 15, "disagree": 0}, "mean_difference": 0.202, "mean_absolute_difference_as_percent_of_the_mean_size": 8.5, "mean_absolute_difference_in_changes_between_members_as_percent_of_their_mean_size": 4.1}, "r²SCAN against HSE06": {"on_each_member's_sign": {"agree": 6, "disagree": 0}, "on_each_pair's_order": {"agree": 13, "disagree": 0, "too_close_to_tell": 2}, "mean_difference": -0.02, "mean_absolute_difference_as_percent_of_the_mean_size": 1.3, "mean_absolute_difference_in_changes_between_members_as_percent_of_their_mean_size": 8.5}, "r²SCAN+rVV10 against HSE06": {"on_each_member's_sign": {"agree": 6, "disagree": 0}, "on_each_pair's_order": {"agree": 13, "disagree": 0, "too_close_to_tell": 2}, "mean_difference": -0.025, "mean_absolute_difference_as_percent_of_the_mean_size": 1.5, "mean_absolute_difference_in_changes_between_members_as_percent_of_their_mean_size": 9.4}, "RPBE against HSE06": {"on_each_member's_sign": {"agree": 6, "disagree": 0}, "on_each_pair's_order": {"agree": 13, "disagree": 0, "too_close_to_tell": 2}, "mean_difference": -0.138, "mean_absolute_difference_as_percent_of_the_mean_size": 5.9, "mean_absolute_difference_in_changes_between_members_as_percent_of_their_mean_size": 9.1}}}, {"quantity": "the reverse barrier, in eV", "methods_and_checks": ["Plane-wave PAW DFT, with waves that fade out about a cutoff of 510 eV and end at 561, the one k-point (¼, ¼, ¼) and 0.01 eV of Gaussian smearing. A learned potential proposed each route, and r²SCAN and HSE06 each relaxed its ends and its elastic band, unless a member's note says otherwise. The other hybrids are single points on HSE06's path, and the other functionals on r²SCAN's. Each member has its own lowest route, so the partner atoms can differ, as well as what the series changes. A route has a start and an end. Each is this route's own local minimum, with the reactants or the products side by side, and their lowest form can lie well under it. Against 10 measured activation energies of H₂'s reaction with dangling bonds and of the H's loss, with zero-point terms, HSE06 was 0.35 eV off on average (16% of their size). That missed our marks, but beat predicting no change between like cases. The others' mean misses were: HISS 0.36 eV (17%), r²SCAN 0.39 eV (18%). At the Si and Ge of a channel, its barriers counted from H₂ in the gas were on average 0.33 eV too low (21%), and its energies to free an H atom 0.48 eV too high (18%). Some of the measured barriers count from H₂ dissolved in the oxide, which could move that first error by 0.1 eV (6%) either way. Those are all in Si, SiGe, SiC or SiO₂, and no other material's, passivant's or step's energy was checked. On SiO₂ on strained Si₀.₇₅Ge₀.₂₅(001): The disorder of so small a cell leaves a built-in field of about 0.5 V/nm in the film, in HSE06, which shifts its levels with depth. The alloy's order has two planes of pure Si and two of half Ge in turn, which a trend with depth will follow. The three planes beside interface 2 have no Ge."], "members": [{"member": "a dangling bond on O, backed by one Si, at H115, 5.3 Å into the amorphous SiO₂ from interface 1, strained Si₀.₇₅Ge₀.₂₅(001) under SiO₂", "note": "In r²SCAN another route's start, with the reactants placed otherwise, lies 0.13 eV under this one's, so the barrier from there is that much higher. In r²SCAN another route's end, with the products placed otherwise, lies 0.09 eV under this one's, so the barrier from there is that much higher.", "HSE06": 2.89, "HISS": 3.1, "r²SCAN": 2.81, "r²SCAN+rVV10": 2.8, "RPBE": 2.78}, {"member": "a dangling bond on Si, backed by three O, at H113, 3.6 Å into the amorphous SiO₂ from interface 2, strained Si₀.₇₅Ge₀.₂₅(001) under SiO₂", "HSE06": 2.7, "HISS": 2.85, "r²SCAN": 2.63, "r²SCAN+rVV10": 2.62, "RPBE": 2.69}, {"member": "a dangling bond on Si, backed by three Si, at H110, 0.8 Å into the Si₀.₇₅Ge₀.₂₅ from interface 2, strained Si₀.₇₅Ge₀.₂₅(001) under SiO₂", "HSE06": 2.46, "HISS": 2.66, "r²SCAN": 2.45, "r²SCAN+rVV10": 2.45, "RPBE": 2.36}, {"member": "a dangling bond on Si, backed by two Si and one Ge (a centre of the Pb family), at H106, 0.9 Å into the Si₀.₇₅Ge₀.₂₅ from interface 1, strained Si₀.₇₅Ge₀.₂₅(001) under SiO₂", "HSE06": 2.42, "HISS": 2.61, "r²SCAN": 2.4, "r²SCAN+rVV10": 2.4, "RPBE": 2.27}, {"member": "a dangling bond on Si, backed by two Si and one Ge (a model of the Pb1 centre), at H109, 1.0 Å into the Si₀.₇₅Ge₀.₂₅ from interface 1, strained Si₀.₇₅Ge₀.₂₅(001) under SiO₂", "HSE06": 2.74, "HISS": 2.93, "r²SCAN": 2.68, "r²SCAN+rVV10": 2.66, "RPBE": 2.71}, {"member": "a dangling bond on Si, backed by two Si and one O, at H111, 0.7 Å into the Si₀.₇₅Ge₀.₂₅ from interface 2, strained Si₀.₇₅Ge₀.₂₅(001) under SiO₂", "note": "In r²SCAN another route's end, with the products placed otherwise, lies 0.21 eV under this one's, so the barrier from there is that much higher.", "HSE06": 1.41, "HISS": 1.54, "r²SCAN": 1.34, "r²SCAN+rVV10": 1.33, "RPBE": 1.34}], "agreement": {"margin": 0.05, "all methods": {"on_each_member's_sign": {"agree": 6, "disagree": 0}, "on_each_pair's_order": {"agree": 13, "disagree": 0, "too_close_to_tell": 2}}, "HISS against HSE06": {"on_each_member's_sign": {"agree": 6, "disagree": 0}, "on_each_pair's_order": {"agree": 13, "disagree": 0, "too_close_to_tell": 2}, "mean_difference": 0.178, "mean_absolute_difference_as_percent_of_the_mean_size": 7.3, "mean_absolute_difference_in_changes_between_members_as_percent_of_their_mean_size": 6.4}, "r²SCAN against HSE06": {"on_each_member's_sign": {"agree": 6, "disagree": 0}, "on_each_pair's_order": {"agree": 13, "disagree": 0, "too_close_to_tell": 2}, "mean_difference": -0.0517, "mean_absolute_difference_as_percent_of_the_mean_size": 2.1, "mean_absolute_difference_in_changes_between_members_as_percent_of_their_mean_size": 5.9}, "r²SCAN+rVV10 against HSE06": {"on_each_member's_sign": {"agree": 6, "disagree": 0}, "on_each_pair's_order": {"agree": 13, "disagree": 0, "too_close_to_tell": 2}, "mean_difference": -0.06, "mean_absolute_difference_as_percent_of_the_mean_size": 2.5, "mean_absolute_difference_in_changes_between_members_as_percent_of_their_mean_size": 6.7}, "RPBE against HSE06": {"on_each_member's_sign": {"agree": 6, "disagree": 0}, "on_each_pair's_order": {"agree": 13, "disagree": 0, "too_close_to_tell": 2}, "mean_difference": -0.0783, "mean_absolute_difference_as_percent_of_the_mean_size": 3.2, "mean_absolute_difference_in_changes_between_members_as_percent_of_their_mean_size": 11.3}}}, {"quantity": "the reaction energy, in eV", "methods_and_checks": ["Plane-wave PAW DFT, with waves that fade out about a cutoff of 510 eV and end at 561, the one k-point (¼, ¼, ¼) and 0.01 eV of Gaussian smearing. A learned potential proposed each route, and r²SCAN and HSE06 each relaxed its ends and its elastic band, unless a member's note says otherwise. The other hybrids are single points on HSE06's path, and the other functionals on r²SCAN's. Each member has its own lowest route, so the partner atoms can differ, as well as what the series changes. A route has a start and an end. Each is this route's own local minimum, with the reactants or the products side by side, and their lowest form can lie well under it. Against 10 measured activation energies of H₂'s reaction with dangling bonds and of the H's loss, with zero-point terms, HSE06 was 0.35 eV off on average (16% of their size). That missed our marks, but beat predicting no change between like cases. The others' mean misses were: HISS 0.36 eV (17%), r²SCAN 0.39 eV (18%). At the Si and Ge of a channel, its barriers counted from H₂ in the gas were on average 0.33 eV too low (21%), and its energies to free an H atom 0.48 eV too high (18%). Some of the measured barriers count from H₂ dissolved in the oxide, which could move that first error by 0.1 eV (6%) either way. Those are all in Si, SiGe, SiC or SiO₂, and no other material's, passivant's or step's energy was checked. On SiO₂ on strained Si₀.₇₅Ge₀.₂₅(001): The disorder of so small a cell leaves a built-in field of about 0.5 V/nm in the film, in HSE06, which shifts its levels with depth. The alloy's order has two planes of pure Si and two of half Ge in turn, which a trend with depth will follow. The three planes beside interface 2 have no Ge."], "members": [{"member": "a dangling bond on O, backed by one Si, at H115, 5.3 Å into the amorphous SiO₂ from interface 1, strained Si₀.₇₅Ge₀.₂₅(001) under SiO₂", "note": "In r²SCAN another route's start, with the reactants placed otherwise, lies 0.13 eV under this one's, so the barrier from there is that much higher. In r²SCAN another route's end, with the products placed otherwise, lies 0.09 eV under this one's, so the barrier from there is that much higher.", "HSE06": -0.09, "HISS": -0.08, "r²SCAN": -0.07, "r²SCAN+rVV10": -0.07, "RPBE": -0.18}, {"member": "a dangling bond on Si, backed by three O, at H113, 3.6 Å into the amorphous SiO₂ from interface 2, strained Si₀.₇₅Ge₀.₂₅(001) under SiO₂", "HSE06": -0.35, "HISS": -0.33, "r²SCAN": -0.29, "r²SCAN+rVV10": -0.27, "RPBE": -0.5}, {"member": "a dangling bond on Si, backed by three Si, at H110, 0.8 Å into the Si₀.₇₅Ge₀.₂₅ from interface 2, strained Si₀.₇₅Ge₀.₂₅(001) under SiO₂", "HSE06": 0.0, "HISS": 0.0, "r²SCAN": 0.0, "r²SCAN+rVV10": 0.0, "RPBE": 0.0}, {"member": "a dangling bond on Si, backed by two Si and one Ge (a centre of the Pb family), at H106, 0.9 Å into the Si₀.₇₅Ge₀.₂₅ from interface 1, strained Si₀.₇₅Ge₀.₂₅(001) under SiO₂", "HSE06": 0.1, "HISS": 0.1, "r²SCAN": 0.1, "r²SCAN+rVV10": 0.09, "RPBE": 0.13}, {"member": "a dangling bond on Si, backed by two Si and one Ge (a model of the Pb1 centre), at H109, 1.0 Å into the Si₀.₇₅Ge₀.₂₅ from interface 1, strained Si₀.₇₅Ge₀.₂₅(001) under SiO₂", "HSE06": -0.15, "HISS": -0.11, "r²SCAN": -0.15, "r²SCAN+rVV10": -0.14, "RPBE": -0.28}, {"member": "a dangling bond on Si, backed by two Si and one O, at H111, 0.7 Å into the Si₀.₇₅Ge₀.₂₅ from interface 2, strained Si₀.₇₅Ge₀.₂₅(001) under SiO₂", "note": "In r²SCAN another route's end, with the products placed otherwise, lies 0.21 eV under this one's, so the barrier from there is that much higher.", "HSE06": 0.04, "HISS": 0.12, "r²SCAN": 0.14, "r²SCAN+rVV10": 0.14, "RPBE": 0.0}], "agreement": {"margin": 0.05, "all methods": {"on_each_member's_sign": {"agree": 4, "disagree": 0, "too_close_to_tell": 2}, "on_each_pair's_order": {"agree": 12, "disagree": 0, "too_close_to_tell": 3}}, "HISS against HSE06": {"on_each_member's_sign": {"agree": 4, "disagree": 0, "too_close_to_tell": 2}, "on_each_pair's_order": {"agree": 12, "disagree": 0, "too_close_to_tell": 3}, "mean_difference": 0.025, "mean_absolute_difference_as_percent_of_the_mean_size": 20.5, "mean_absolute_difference_in_changes_between_members_as_percent_of_their_mean_size": 18.2}, "r²SCAN against HSE06": {"on_each_member's_sign": {"agree": 4, "disagree": 0, "too_close_to_tell": 2}, "on_each_pair's_order": {"agree": 13, "disagree": 0, "too_close_to_tell": 2}, "mean_difference": 0.03, "mean_absolute_difference_as_percent_of_the_mean_size": 24.7, "mean_absolute_difference_in_changes_between_members_as_percent_of_their_mean_size": 24.1}, "r²SCAN+rVV10 against HSE06": {"on_each_member's_sign": {"agree": 4, "disagree": 0, "too_close_to_tell": 2}, "on_each_pair's_order": {"agree": 13, "disagree": 0, "too_close_to_tell": 2}, "mean_difference": 0.0333, "mean_absolute_difference_as_percent_of_the_mean_size": 30.1, "mean_absolute_difference_in_changes_between_members_as_percent_of_their_mean_size": 27.5}, "RPBE against HSE06": {"on_each_member's_sign": {"agree": 4, "disagree": 0, "too_close_to_tell": 2}, "on_each_pair's_order": {"agree": 14, "disagree": 0, "too_close_to_tell": 1}, "mean_difference": -0.0633, "mean_absolute_difference_as_percent_of_the_mean_size": 60.3, "mean_absolute_difference_in_changes_between_members_as_percent_of_their_mean_size": 46.0}}}, {"quantity": "the top's height over the separated reactants, with the site neutral, any molecule in the gas and any carrier at the band edge of Si₀.₇₅Ge₀.₂₅, in eV", "methods_and_checks": ["Plane-wave PAW DFT, with waves that fade out about a cutoff of 510 eV and end at 561, the one k-point (¼, ¼, ¼) and 0.01 eV of Gaussian smearing. A learned potential proposed each route, and r²SCAN and HSE06 each relaxed its ends and its elastic band, unless a member's note says otherwise. The other hybrids are single points on HSE06's path, and the other functionals on r²SCAN's. Each member has its own lowest route, so the partner atoms can differ, as well as what the series changes. A route has a start and an end. Each is this route's own local minimum, with the reactants or the products side by side, and their lowest form can lie well under it. Against 10 measured activation energies of H₂'s reaction with dangling bonds and of the H's loss, with zero-point terms, HSE06 was 0.35 eV off on average (16% of their size). That missed our marks, but beat predicting no change between like cases. The others' mean misses were: HISS 0.36 eV (17%), r²SCAN 0.39 eV (18%). At the Si and Ge of a channel, its barriers counted from H₂ in the gas were on average 0.33 eV too low (21%), and its energies to free an H atom 0.48 eV too high (18%). Some of the measured barriers count from H₂ dissolved in the oxide, which could move that first error by 0.1 eV (6%) either way. Those are all in Si, SiGe, SiC or SiO₂, and no other material's, passivant's or step's energy was checked. On SiO₂ on strained Si₀.₇₅Ge₀.₂₅(001): The disorder of so small a cell leaves a built-in field of about 0.5 V/nm in the film, in HSE06, which shifts its levels with depth. The alloy's order has two planes of pure Si and two of half Ge in turn, which a trend with depth will follow. The three planes beside interface 2 have no Ge."], "members": [{"member": "a dangling bond on O, backed by one Si, at H115, 5.3 Å into the amorphous SiO₂ from interface 1, strained Si₀.₇₅Ge₀.₂₅(001) under SiO₂", "note": "In r²SCAN another route's start, with the reactants placed otherwise, lies 0.13 eV under this one's, so the barrier from there is that much higher. In r²SCAN another route's end, with the products placed otherwise, lies 0.09 eV under this one's, so the barrier from there is that much higher.", "HSE06": 2.97, "HISS": 3.15, "r²SCAN": 2.88, "r²SCAN+rVV10": 2.78, "RPBE": 2.99}, {"member": "a dangling bond on Si, backed by three O, at H113, 3.6 Å into the amorphous SiO₂ from interface 2, strained Si₀.₇₅Ge₀.₂₅(001) under SiO₂", "HSE06": 2.72, "HISS": 2.85, "r²SCAN": 2.62, "r²SCAN+rVV10": 2.53, "RPBE": 2.81}, {"member": "a dangling bond on Si, backed by three Si, at H110, 0.8 Å into the Si₀.₇₅Ge₀.₂₅ from interface 2, strained Si₀.₇₅Ge₀.₂₅(001) under SiO₂", "HSE06": 2.78, "HISS": 2.93, "r²SCAN": 2.71, "r²SCAN+rVV10": 2.61, "RPBE": 2.92}, {"member": "a dangling bond on Si, backed by two Si and one Ge (a centre of the Pb family), at H106, 0.9 Å into the Si₀.₇₅Ge₀.₂₅ from interface 1, strained Si₀.₇₅Ge₀.₂₅(001) under SiO₂", "HSE06": 2.67, "HISS": 2.82, "r²SCAN": 2.57, "r²SCAN+rVV10": 2.47, "RPBE": 2.76}, {"member": "a dangling bond on Si, backed by two Si and one Ge (a model of the Pb1 centre), at H109, 1.0 Å into the Si₀.₇₅Ge₀.₂₅ from interface 1, strained Si₀.₇₅Ge₀.₂₅(001) under SiO₂", "HSE06": 2.77, "HISS": 2.93, "r²SCAN": 2.64, "r²SCAN+rVV10": 2.54, "RPBE": 2.86}, {"member": "a dangling bond on Si, backed by two Si and one O, at H111, 0.7 Å into the Si₀.₇₅Ge₀.₂₅ from interface 2, strained Si₀.₇₅Ge₀.₂₅(001) under SiO₂", "note": "In r²SCAN another route's end, with the products placed otherwise, lies 0.21 eV under this one's, so the barrier from there is that much higher.", "HSE06": 2.24, "HISS": 2.39, "r²SCAN": 2.2, "r²SCAN+rVV10": 2.1, "RPBE": 2.44}], "agreement": {"margin": 0.05, "all methods": {"on_each_member's_sign": {"agree": 6, "disagree": 0}, "on_each_pair's_order": {"agree": 12, "disagree": 0, "too_close_to_tell": 3}}, "HISS against HSE06": {"on_each_member's_sign": {"agree": 6, "disagree": 0}, "on_each_pair's_order": {"agree": 12, "disagree": 0, "too_close_to_tell": 3}, "mean_difference": 0.153, "mean_absolute_difference_as_percent_of_the_mean_size": 5.7, "mean_absolute_difference_in_changes_between_members_as_percent_of_their_mean_size": 6.9}, "r²SCAN against HSE06": {"on_each_member's_sign": {"agree": 6, "disagree": 0}, "on_each_pair's_order": {"agree": 12, "disagree": 0, "too_close_to_tell": 3}, "mean_difference": -0.0883, "mean_absolute_difference_as_percent_of_the_mean_size": 3.3, "mean_absolute_difference_in_changes_between_members_as_percent_of_their_mean_size": 13.6}, "r²SCAN+rVV10 against HSE06": {"on_each_member's_sign": {"agree": 6, "disagree": 0}, "on_each_pair's_order": {"agree": 12, "disagree": 0, "too_close_to_tell": 3}, "mean_difference": -0.187, "mean_absolute_difference_as_percent_of_the_mean_size": 6.9, "mean_absolute_difference_in_changes_between_members_as_percent_of_their_mean_size": 13.4}, "RPBE against HSE06": {"on_each_member's_sign": {"agree": 6, "disagree": 0}, "on_each_pair's_order": {"agree": 12, "disagree": 0, "too_close_to_tell": 3}, "mean_difference": 0.105, "mean_absolute_difference_as_percent_of_the_mean_size": 3.9, "mean_absolute_difference_in_changes_between_members_as_percent_of_their_mean_size": 26.1}}}]}